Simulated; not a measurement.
{"formula": "Ag2SnTe2S", "space_group": "Cmc2_1", "property": "refractive index and optical absorption", "method": {"name": "r²SCAN+rVV10 by independent particles, moved to HSE06's gap, without excitons, local fields, phonons or spin–orbit coupling", "program": "dft", "known_error": "In our tests on 54 crystals with direct gaps over 1.2 eV, it missed the refractive index measured below the gap by 3% on average, while Abbe numbers were about a quarter too high, and absorption near the edge was often only half the measured."}, "notes": ["The onsets share the error of HSE06's gap. In our tests on 80 compounds of Cu or Ag, HSE06 missed the measured gap by 0.35 eV on average, and was usually too narrow.", "The remaining notes are on the crystal's structure and ground state.", "r²SCAN+rVV10 puts Cu's and Ag's filled d levels too high, so such a compound's gap is typically 0.6 to 1.1 eV too narrow, and can close."], "caution": "Some of these results are doubtful; see the notes after them.", "values": {"refractive_index_at_long_wavelengths": 3.25, "electronic_permittivity": 10.6, "refractive_index_at_589_nm": 3.13, "refractive_index_at_589_nm_by_polarisation": {"along a": 3.04, "along b": 3.01, "along c": 3.35}, "birefringence_at_long_wavelengths": 0.111, "birefringence_at_589_nm": 0.341, "abbe_number": null, "onset_of_direct_absorption_at_1_per_μm_eV": 0.74, "onset_above_band_gap_eV": 0.14, "onset_of_direct_absorption_at_10_per_μm_eV": 1.34, "direct_absorption_at_589_nm_per_μm": 16, "efficiency_of_an_ideal_solar_cell_0.5_μm_thick_by_direct_absorption_percent": 17.2}, "structure": {"cell": {"a": 13.343, "b": 7.507, "c": 7.085}, "sites": [["Ag", "8b", 0.1448, 0.1743, 0], ["Sn", "4a", 0, 0.3425, 0.4975], ["Te", "8b", 0.1694, 0.1762, 0.6142], ["S", "4a", 0, 0.3503, 0.1368]], "relaxed_in": "r²SCAN+rVV10", "starting_structure": "a calculated one from the Alexandria database"}, "ground_state": {"method": "r²SCAN+rVV10", "program": "dft", "energy_above_hull_meV_per_atom": 72, "magnetic_order": "none"}, "notes_on_the_results": {"notes": ["Every transition is moved up by 0.40 eV, which makes the least direct gap 0.66 eV, as in HSE06. The band gap in HSE06 is 0.59 eV, and without phonons nothing is absorbed between the two.", "The transition across r²SCAN+rVV10's least direct gap, at Γ, is allowed: its Kane energy 2|p|²/m is 1.50 eV, as a mean over polarisations (0.00 along a, 4.5 along b and 0.00 along c). Another strong transition lies only 0.13 eV higher, and isn't counted.", "Some polarisation reaches 1 per μm at 0.67 eV, and at 1.00 eV all of them do, a spread of 0.33 eV. By axis, it is first reached at 1.00 eV along a, 0.67 eV along b and 0.78 eV along c.", "Up to 8 eV, the mean ε₂, smoothed, has peaks of 6.6 at 1.5 eV, 6.8 at 2.5 eV, 8.7 at 4.0 eV and 8.9 at 5.8 eV.", "Light of 589 nm lies above the direct gap, so the index there is the real part of a complex one, which we haven't tested and which can change fast with the wavelength. The mean index doesn't rise from 656 nm to 486, where it is 3.08 and 2.80, so it has no Abbe number.", "Sunlight (AM1.5G) offers 62.7 mA/cm² above the band gap of 0.59 eV, of which a film 500 nm thick on a mirror, with no reflection at its front, absorbs 58.2 by direct transitions. With only the radiative loss of a perfect absorber with that gap, a film's efficiency would be 17.2%. That is as uncertain as the absorption near the edge.", "The shift exceeds the gap that it corrects, so the strength of the absorption near the edge is uncertain. If p, d or f levels of Te form a band edge, spin–orbit coupling mixes them, which can shrink the spread between polarisations.", "Spin–orbit coupling, which is left out, narrows the least direct gap by 0.12 eV, and may move the onsets by as much."]}, "run_times": {"this_property": ["HSE06 single point with band energies, 2 runs (12 atoms, 48 k-points): 66 s (bands at 3 k-points) and 78 s (bands at 4 k-points) on 16 vCPUs (AMD EPYC).", "HSE06 single point (12 atoms, 48 k-points): 2.5 min on 16 vCPUs (AMD EPYC).", "r²SCAN+rVV10 single point with independent-particle optics, 2 runs (12 atoms, 96 k-points): 41 s (1 k-point for the optics, 16 empty bands) and 14 min (63 empty bands) on 4 vCPUs (AMD EPYC).", "Together these used 2.2 vCPU-hours."]}}